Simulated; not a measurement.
{"formula": "CrUMoO6", "space_group": "P-31c", "property": "magnetic ground state among collinear orders", "method": {"name": "r²SCAN+U (U = 1 eV on Cr, 1 eV on uranium and 2.7 eV on Mo)", "program": "dft", "known_error": "On oxides and halides with a U in our tests, it told rightly whether a magnet has a net moment or is an antiferromagnet in 158 of 184, missed measured ordered moments by 0.3 μB on average, and gave an order to 10 of 11 that really have none."}, "notes": ["The moments are spins alone, and a site's is that within a sphere whose radius is about 0.4 of its atom's shortest bond. That holds only a third to three quarters of a 4d or 5d ion's spin.", "The values with spin–orbit coupling rest on a further run, with no atom moved and the spins started along c. All the others leave it out.", "The gap in r²SCAN+U may be too narrow, but a U on Mo or W can also open a gap in a crystal that is really a metal."], "caution": "Some of these results are doubtful; see the notes after them.", "values": {"magnetic_order": "ferromagnetic", "kind_of_order_is_decided_in_this_method": true, "net_moment_μB_per_formula_unit": 6.0, "magnetisation_T": 0.65, "site_moments_μB": {"Cr": 2.41, "U": 0.28, "Mo": 1.78}, "with_spin_orbit": {"sizes_of_spin_moments_μB": {"Cr": 2.42, "U": 0.25, "Mo": 1.78}, "net_spin_moment_μB_per_formula_unit": 5.98}, "without_it_on_the_same_k_points": {"sizes_of_spin_moments_μB": {"Cr": 2.41, "U": 0.28, "Mo": 1.78}, "net_spin_moment_μB_per_formula_unit": 6.0}, "list_of_orders": [{"order": "parallel spins", "energy_meV_per_magnetic_atom": 0}, {"order": "spins opposed in 1/3 of the Cr–Mo pairs at 3.78 Å, none of the Mo–Mo pairs at 4.48 Å and 1/3 of the Cr–Cr pairs at 5.42 Å", "energy_meV_per_magnetic_atom": 8.7}, {"order": "spins opposed in half of the Cr–Mo pairs at 3.78 Å, none of the Mo–Mo pairs at 4.48 Å and all of the Cr–Cr pairs at 5.42 Å", "energy_meV_per_magnetic_atom": 9.3}, {"order": "Cr opposed to Mo (spins opposed in all of the Cr–Mo pairs at 3.78 Å, none of the Mo–Mo pairs at 4.48 Å and none of the Cr–Cr pairs at 5.42 Å)", "energy_meV_per_magnetic_atom": 19.1}]}, "structure": {"cell": {"a": 5.271, "c": 8.968}, "sites": [["Cr", "2c", "1/3", "2/3", 0.25], ["U", "2d", "2/3", "1/3", 0.25], ["Mo", "2b", 0, 0, 0], ["O", "12i", 0.0146, 0.3472, 0.1313]], "relaxed_in": "r²SCAN+U (U = 1 eV on Cr, 1 eV on uranium and 2.7 eV on Mo)", "starting_structure": "a calculated one from the Alexandria database"}, "ground_state": {"method": "r²SCAN+U", "program": "dft", "energy_above_hull_meV_per_atom": 133}, "notes_on_the_results": {"notes": ["By their coarse meshes of k-points, the list's energies can be several meV off.", "This is the lowest state found from ten collinear starts. The list's distances and energies, per Cr or Mo atom, are from rougher runs with fewer k-points, on the structure relaxed from parallel spins. With the full k-points, and relaxed only where that promised a gain, the best other state of short period (spins opposed in half of the Cr–Mo pairs at 3.78 Å, none of Mo–Mo at 4.48 Å and all of Cr–Cr at 5.42 Å) lies 9.3 meV per Cr or Mo atom higher. An order that turns over less often, as with two layers up and two down, or unevenly, as with one spin in four, lies closer to parallel spins, at +8.4 meV per Cr or Mo atom with the full k-points, but isn't counted as the best other state. The list leaves out further states, from +9.4 up."]}}